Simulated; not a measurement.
{"formula": "CaYAu2", "space_group": "P4/mmm", "property": "plasma frequency and Fermi velocity", "method": {"name": "r²SCAN", "program": "The DFT code and BoltzTraP2 26.3.1", "known_error": "In our tests on 28 metals, its plasma frequencies missed the measured ones by 13% in the median and were mostly too high, most of all in the magnets Fe and FeSn, at 1.7 and 2.6 times the measured."}, "notes": ["BoltzTraP2 interpolated the bands from 210 irreducible k-points. The sums over the Fermi surface are at 300 K, without spin–orbit coupling. The plasma frequency is Drude's, unscreened. All electrons are taken to have one mean free path λ, which isn't calculated. Correlations that make electrons heavier are left out."], "caution": "The crystal's structure or ground state is in some doubt; see the notes after the results.", "structure": {"cell": {"a": 5.103, "c": 3.539}, "sites": [["Ca", "1a", 0, 0, 0], ["Y", "1c", 0.5, 0.5, 0], ["Au", "2e", 0, 0.5, 0.5]], "relaxed_in": "r²SCAN", "starting_structure": "a calculated one from the Alexandria database"}, "values": {"plasma_frequency_eV": 6.05, "rms_fermi_velocity_1e5_m_per_s": 7.17, "resistivity_times_mean_free_path_1e-16_ohm_m2": 10.3, "lowest_plasma_frequency_eV": 6.02, "highest_plasma_frequency_eV": 6.11, "resistivity_times_mean_free_path_along_best_axis_1e-16_ohm_m2": 10.1, "resistivity_times_mean_free_path_along_worst_axis_1e-16_ohm_m2": 10.3}, "ground_state": {"method": "r²SCAN", "program": "dft", "energy_above_hull_meV_per_atom": 37, "magnetic_order": "none"}, "notes_on_the_results": {"notes": ["The plasma frequency is 6.02 eV in the ab plane and 6.11 along c, with a root mean square of 6.05. On their own k-mesh, these sums have 0.63 states per eV and atom at the Fermi level.", "The resistivity times λ is 10.3 × 10⁻¹⁶ Ω m² in the ab plane and 10.1 along c, with a harmonic mean of 10.3.", "The remaining notes are on the crystal's structure and ground state.", "Another structure of this formula, one from Alexandria in space group P4/mmm too but with its atoms arranged differently, lies 6 meV per atom below the crystal."]}, "run_times": {"this_property": ["r²SCAN single point with band energies, 3 runs (4 atoms, 448 k-points): from 10 s (bands at 90 k-points) to 19 s (bands at 320 k-points) on 4 vCPUs (Intel Xeon), summing to 43 s.", "BoltzTraP2, band interpolation and Boltzmann transport, 2 runs (4 atoms, 4 bands): 11 s (210 irreducible k-points) and 12 s (90 irreducible k-points) on 4 vCPUs (AMD EPYC).", "Together these used 4.4 vCPU-minutes."]}}